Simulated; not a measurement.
{"formula": "CaBiGa2O6", "space_group": "R3", "property": "band gap and magnetic moments under pressure", "method": {"name": "r²SCAN, from cells of slightly less and more volume with the shape and atoms relaxed, at 0 K", "program": "dft", "known_error": "In our tests of r²SCAN on nine mostly stiff crystals without moments, the gap's dE/d ln V was on average 1.0 eV from the measured one and its dE/dP 7 meV per GPa, though a soft crystal's error per GPa can be many times that, and those tests say nothing of a magnet's slopes."}, "notes": ["The slopes leave out spin–orbit coupling, which can change them.", "The remaining notes are on the crystal's structure and ground state.", "r²SCAN can choose the wrong magnetic order, or give one to a crystal that really has none."], "caution": "Some of these results are doubtful; see the notes after them.", "values": {"gap_slope_with_pressure_meV_per_GPa": -1.2, "gap_slope_with_log_volume_eV": 0.17, "least_direct_gap_slope_with_log_volume_eV": -0.02, "log_moment_slope_with_log_volume": 0.58, "hydrostatic_bulk_modulus_GPa": 142}, "structure": {"cell": {"a": 5.423, "c": 13.622}, "sites": [["Ca", "3a", 0, 0, 0], ["Bi", "3a", 0, 0, 0.4869], ["Ga", "3a", 0, 0, 0.2669], ["Ga", "3a", 0, 0, 0.7661], ["O", "9b", 0.0076, 0.4095, 0.5276], ["O", "9b", 0.019, 0.5914, 0.0328]], "relaxed_in": "r²SCAN", "starting_structure": "a calculated one from the Alexandria database"}, "ground_state": {"method": "r²SCAN", "program": "dft", "energy_above_hull_meV_per_atom": 77, "band_gap_eV": 0.34, "band_gap_with_spin_orbit_eV": 0.33, "magnetic_order": "antiferromagnetic"}, "notes_on_the_results": {"notes": ["With 1% less and more volume (steps of 0.01 in ln V), and the shape and atoms relaxed, in the same magnetic order, the pressure changes by +1.45 and −1.39 GPa, which is a bulk modulus of 142 GPa. Each 1% of volume changes a by 0.24% and c by 0.53%.", "The r²SCAN gap changes by −2 meV when squeezed and by +2 meV when stretched, so dE/d ln V is 0.17 eV and dE/dP is −1.2 meV per GPa.", "The least direct gap changes by 0 meV when squeezed and by 0 meV when stretched, so its dE/d ln V is −0.02 eV and its dE/dP is 0.1 meV per GPa.", "The integral of the spin density's size, which is 0.10 μB per atom, changes by −0.59% when squeezed and by +0.56% when stretched, so d ln m/d ln V is 0.58.", "A slope of under 1 eV in the volume is within the method's error, so even its sign is unsure.", "The remaining notes are on the crystal's structure and ground state.", "In r²SCAN, a gap as narrow as this crystal's is often half the real one, or less.", "By the formula's charges, its Bi has a partly filled s shell, so in the real crystal those ions may split into two valences, and have no moments. In our tests the lowest forms of BaBiO₃, SrBiO₃ and BiO₂ had two Bi sites and no moments."]}, "run_times": {"this_property": ["r²SCAN relaxation in a fixed cell, 5 runs (20 atoms, 196 k-points, spin-polarised): from 24 s (6 steps) to 54 s (7 steps) on 16 vCPUs, summing to 2.9 min.", "r²SCAN single point with band energies, 3 runs (20 atoms, 196 k-points, bands at 37 k-points, spin-polarised): 14 to 34 s each on 16 vCPUs, summing to 71 s.", "Together these used 65 vCPU-minutes."]}}